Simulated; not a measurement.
{"formula": "LaMg8Zn4", "space_group": "I4/mmm", "property": "optical response and colour of a metal", "method": {"name": "r²SCAN", "program": "dft", "known_error": "In our tests on 21 metals, its reflectance near 633 nm missed the measured one by 4 percentage points in the median, but by 19 to 28 in copper, TiN and AuAl₂, and in an earlier test by 38 in VN."}, "notes": ["The spectrum is that of independent particles, without local fields or spin–orbit coupling. The free electrons' damping isn't calculated, but taken as 0.1 eV. The transitions between bands are smeared by 0.1 eV, and their lifetimes, which would smooth peaks and dips, are left out.", "A reflectance is a flat surface's at normal incidence, and the colour is that of its mirror reflection in daylight. They and ε are means over polarisations. The film is free-standing and has that mean ε, and the sunlight is AM1.5G. The sphere is far smaller than the wavelength, and a value for a range is a mean over photon energy.", "r²SCAN misplaces the f levels of La, so the transitions from or to them are unreliable.", "The lowest plasmon is taken as the first energy at which ε₁ rises through zero with an ε₂ under 2, or under 5 if that zero is sharp. The strongest peak of energy loss can lie far higher. Over 8 eV ε₁ often grazes zero, so the plasmon can be many eV wide, and another zero could have counted. Its energy hasn't been tested against measurement."], "structure": {"cell": {"a": 9.772, "c": 5.535}, "sites": [["La", "2a", 0, 0, 0], ["Mg", "8i", 0.3478, 0, 0], ["Mg", "8j", 0.2835, 0.5, 0], ["Zn", "8f", 0.25, 0.25, 0.25]], "relaxed_in": "r²SCAN", "starting_structure": "a calculated one from the Alexandria database"}, "values": {"unscreened_plasma_energy_of_free_electrons_eV": 4.49, "least_unscreened_plasma_energy_over_polarisations_eV": 3.72, "polarisation_of_plasmon_and_onset": "along c", "lowest_plasmon_eV": 11.47, "interband_onset_eV": null, "reflectance_percent": {"450 nm": 74, "550 nm": 76, "633 nm": 77, "650 nm": 77}, "permittivity_at_633_nm": {"ε1": -24, "ε2": 25}, "interband_ε2": {"0.5 eV": 87, "0.75 eV": 64, "1 eV": 60, "1.25 eV": 56, "1.5 eV": 45, "2 eV": 23, "3 eV": 8.5, "5 eV": 2.5}, "plasmonic_quality_−ε1/ε2_at_633_nm": 0.95, "colour_CIELAB": {"L*": 90, "a*": 1, "b*": 1, "C*": 2}, "sunlight_absorbed_by_an_opaque_piece_percent": 25, "daylight_through_a_10_nm_film_percent": 18, "width_of_hyperbolic_range_eV": 0.0, "absorption_of_a_small_sphere_in_water_um2_per_um3": {"400 to 700 nm": 10, "700 to 1350 nm": 2.6}, "mean_interband_ε2_from_800_to_2500_nm": 60}, "ground_state": {"method": "r²SCAN", "program": "dft", "energy_above_hull_meV_per_atom": 0, "magnetic_order": "none"}, "notes_on_the_results": {"notes": ["The free electrons' plasma energy is 4.49 eV (3.7 across c and 5.7 along c). The plasmon is given for light polarised along c, where the crystal conducts best. That polarisation's ε₁ first rises through zero at 0.93 eV, but with an ε₂ of 66 that is too damped to count as a plasmon. The lowest zero that is sharp, or has little loss, is the plasmon at 11.47 eV.", "For light polarised along c, the ε₂ of the transitions between bands is already over 1 at 0.3 eV, the lowest energy that is looked at, so no onset is given. A clear window, in which it stays under 1 just above the plasmon, is looked for only where the plasmon lies under 5 eV.", "At 633 nm, depending on the polarisation, it reflects 75% across c and 82% along c, a contrast of 6 points by the unrounded values.", "The absorption of a small sphere of it in water has no strong, clear peak between 0.5 and 5 eV, but rises to 154 μm² per μm³ by 5 eV. The sphere's plasmon needs ε₁ near −3.5 and a small ε₂.", "From 0.93 eV to 0.98 eV, ε₁ is negative for one polarisation and positive for another. But to count as hyperbolic it has to be larger in size than ε₂ in both, and no such range is 0.05 eV wide. Within that stretch it comes nearest at 0.96 eV, where ε is −9.8 + 56i across c and 1.1 + 71i along c."]}, "run_times": {"this_property": ["r²SCAN single point with independent-particle optics (13 atoms, 256 k-points, 88 empty bands, k·p interpolation between the k-points): 29 min on 4 vCPUs (AMD EPYC)."]}}